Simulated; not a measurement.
{"formula": "Ni7SnP2", "space_group": "I4/mmm", "property": "electric field gradients and quadrupole couplings", "method": {"name": "r²SCAN", "program": "our DFT code", "known_error": "In our tests on 74 crystals, none a known magnet or with a U, 83 quadrupole couplings lay typically 10% from the measured ones, but small ones can be far off, and in four salts with nearly degenerate d orbitals Fe's Mössbauer splittings were mostly 1.6 to 3 times too large."}, "notes": ["The gradients are for atoms at rest. Vzz is the tensor's principal value of largest size. A coupling is the size of eQVzz/h, for the isotope's tabulated quadrupole moment Q (Stone, IAEA, INDC(NDS)-0833, 2021). A site's number counts its element's sites in the structure's order.", "Spin–orbit coupling is left out, which can move the gradients at and beside Sn. In our tests it moved some heavy elements' by next to nothing, and Bi's in Bi₂Se₃ by over half.", "The gradients are those of the magnetic state, whose order, uneven filling of the orbitals or slight distortion can give a site a gradient or an asymmetry that the structure's symmetry forbids. Where it makes a site's atoms differ, the largest is given. An NQR line leaves out the hyperfine field of that order, which would split it."], "caution": "Some of these results are doubtful; see the notes after them.", "values": {"sites": {"Ni1": {"Vzz_1e21_V_per_m2": -2.05, "asymmetry": 0.0, "Vzz_axis": "along c", "isotope": "61Ni", "quadrupole_coupling_size_MHz": 8.03, "highest_NQR_line_MHz": 4.02}, "Ni2": {"Vzz_1e21_V_per_m2": -0.27, "asymmetry": 0.0, "Vzz_axis": "along c", "isotope": "61Ni", "quadrupole_coupling_size_MHz": 1.06, "highest_NQR_line_MHz": 0.529}, "Ni3": {"Vzz_1e21_V_per_m2": 0.86, "asymmetry": 0.37, "Vzz_axis": "at right angles to c", "isotope": "61Ni", "quadrupole_coupling_size_MHz": 3.38, "highest_NQR_line_MHz": 1.73}, "Sn": {"Vzz_1e21_V_per_m2": -1.0, "asymmetry": 0.0}, "P": {"Vzz_1e21_V_per_m2": 1.11, "asymmetry": 0.0}}}, "structure": {"cell": {"a": 3.676, "c": 17.788}, "sites": [["Ni", "2a", 0, 0, 0], ["Ni", "4d", 0, 0.5, 0.25], ["Ni", "8g", 0, 0.5, 0.1062], ["Sn", "2b", 0, 0, 0.5], ["P", "4e", 0, 0, 0.175]], "relaxed_in": "r²SCAN", "starting_structure": "a calculated one from the Alexandria database"}, "ground_state": {"method": "r²SCAN", "program": "our DFT code", "energy_above_hull_meV_per_atom": 6, "magnetic_order": "ferromagnetic", "kind_of_order_is_decided_in_this_method": false}, "notes_on_the_results": {"notes": ["By Löwdin's projections, Ni1's d orbitals hold 8.97 electrons, and dxy + dx²−y² − (dxz + dyz)/2 − dz² is −0.03, with z along the axis of Vzz; Ni2's d orbitals hold 8.90 electrons, and dxy + dx²−y² − (dxz + dyz)/2 − dz² is +0.02, with z along the axis of Vzz; Ni3's d orbitals hold 8.92 electrons, and dxy + dx²−y² − (dxz + dyz)/2 − dz² is +0.13, with z along the axis of Vzz. These counts move charge from anions to cations, so they compare only between sites with like neighbours, and to about 0.03 electron. A positive imbalance makes Vzz more positive, but uneven p orbitals, which aren't counted, often outweigh it.", "The gradient at Ni1, Ni2 and Ni3 is less sure than the known error says. In our repeats of gradients over 0.3 × 10²¹ V/m² that passed our other checks, our DFT code's and VASP's sizes differed by over a quarter at 17 of 48 sites of Ni and 12 of 44 of Ir, against 4% of all others.", "At Sn and P, a coarser mesh of k-points may change the gradient by up to a quarter, or by 0.04 × 10²¹ V/m² where it is small.", "The remaining notes are on the crystal's structure and ground state.", "DFT often gives a metal weak moments that the real one lacks, so this one's may not be real."]}, "run_times": {"this_property": ["Our DFT code, r²SCAN single point with electric field gradients, 2 runs (10 atoms, spin-polarised): 94 s (1,600 k-points) and 3.0 min (3,456 k-points) on 16 vCPUs (AMD EPYC).", "Our DFT code, r²SCAN single point (10 atoms, 800 k-points, spin-polarised): 63 s on 16 vCPUs (AMD EPYC).", "Together these used 90 vCPU-minutes."]}}